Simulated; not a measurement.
{"series": "on α-cristobalite SiO₂(101) with 4.9 single silanols per nm²: first WF₆ binds at O–H and loses F as HF; and in this step HY replaces the grafted group's F with Y, releasing HF", "what_changes": "the molecule HY", "about": "These values are gathered from the members' own records, and the series may have further members that aren't given here. A pair of members is compared in the methods that have both. The methods disagree on it if two put it in opposite orders, each by more than any stated margin, and it's otherwise too close to tell if one is within that margin. Signs are counted likewise. A percentage is null where the mean size is within the margin. Agreement between methods doesn't show that they're right.", "quantities": [{"quantity": "the barrier from the lowest earlier minimum on the surface to the saddle, in eV", "methods_and_checks": ["Plane-wave PAW DFT on slabs in the DFT code, with no zero-point terms. A learned potential proposed the structures, r²SCAN+rVV10 converged them, and any other method is a single point on those. This sort of step missed our check against measurements. Against 4 measured apparent activation energies, of silanes with silica's OH and of water with Al–CH₃, with zero-point terms added, r²SCAN+rVV10 was off by 0.27 eV on average (31% of their mean size), and too low in 2. On the same structures the error was 0.26 eV (30%) in HSE06-D3(BJ), 0.28 eV (33%) in rev-vdW-DF2, 0.48 eV (56%) in RPBE. Of 5 differences over 0.3 eV between those cases, r²SCAN+rVV10 had the right sign in 3, and was off by 0.45 eV (55%) on average. One reference was measured in supercritical CO₂, and one is our slope through two measured rates. No barrier of a metal precursor, or on a nitride, was checked. As a rough test of energies, one molecule's ligand exchanges in r²SCAN+rVV10 released this share of a whole cycle's measured heat, which includes the film's condensation: 72% for Al₂O₃. RPBE has no dispersion term, so can put a state that dispersion binds, as it does a large adsorbed molecule, far too high. The methods' agreement is therefore also counted without it."], "members": [{"member": "H₂", "r²SCAN+rVV10": 1.69, "HSE06-D3(BJ)": 1.72, "rev-vdW-DF2": 1.71, "RPBE": 1.78, "ωB97M-V": 1.8}, {"member": "H₂O", "r²SCAN+rVV10": 0.75, "HSE06-D3(BJ)": 0.93, "rev-vdW-DF2": 0.87, "RPBE": 1.3, "ωB97M-V": 0.86}, {"member": "H₂O₂", "note": "Its own record lists a doubt.", "r²SCAN+rVV10": 0.8, "HSE06-D3(BJ)": 1.05, "rev-vdW-DF2": 0.9, "RPBE": 1.33, "ωB97M-V": 1.01}, {"member": "NH₃", "note": "Its own record lists a doubt.", "r²SCAN+rVV10": 1.15, "HSE06-D3(BJ)": 1.06, "rev-vdW-DF2": 0.95, "RPBE": 0.89, "ωB97M-V": 1.23}, {"member": "N₂H₄", "note": "Its own record lists a doubt. Its largest rise ends at a product far above its lowest.", "r²SCAN+rVV10": 1.24, "HSE06-D3(BJ)": 1.4, "rev-vdW-DF2": 1.35, "RPBE": 2.09, "ωB97M-V": 1.38}], "agreement": {"margin": 0.03, "all methods but RPBE": {"on_each_member's_sign": {"agree": 5, "disagree": 0}, "on_each_pair's_order": {"agree": 8, "disagree": 0, "too_close_to_tell": 2}}, "all methods": {"on_each_member's_sign": {"agree": 5, "disagree": 0}, "on_each_pair's_order": {"agree": 6, "disagree": 3, "too_close_to_tell": 1}}, "HSE06-D3(BJ) against r²SCAN+rVV10": {"on_each_member's_sign": {"agree": 5, "disagree": 0}, "on_each_pair's_order": {"agree": 9, "disagree": 0, "too_close_to_tell": 1}, "mean_difference": 0.106, "mean_absolute_difference_as_percent_of_the_mean_size": 12.6, "mean_absolute_difference_in_changes_between_members_as_percent_of_their_mean_size": 35.8}, "rev-vdW-DF2 against r²SCAN+rVV10": {"on_each_member's_sign": {"agree": 5, "disagree": 0}, "on_each_pair's_order": {"agree": 9, "disagree": 0, "too_close_to_tell": 1}, "mean_difference": 0.03, "mean_absolute_difference_as_percent_of_the_mean_size": 9.8, "mean_absolute_difference_in_changes_between_members_as_percent_of_their_mean_size": 31.5}, "ωB97M-V against r²SCAN+rVV10": {"on_each_member's_sign": {"agree": 5, "disagree": 0}, "on_each_pair's_order": {"agree": 10, "disagree": 0}, "mean_difference": 0.13, "mean_absolute_difference_as_percent_of_the_mean_size": 11.5, "mean_absolute_difference_in_changes_between_members_as_percent_of_their_mean_size": 12.5}, "RPBE against r²SCAN+rVV10": {"on_each_member's_sign": {"agree": 5, "disagree": 0}, "on_each_pair's_order": {"agree": 6, "disagree": 3, "too_close_to_tell": 1}, "mean_difference": 0.352, "mean_absolute_difference_as_percent_of_the_mean_size": 40.5, "mean_absolute_difference_in_changes_between_members_as_percent_of_their_mean_size": 115.5}}}, {"quantity": "the largest rise on the whole way from the reactants to the products, any desorption included, in eV", "methods_and_checks": ["Plane-wave PAW DFT on slabs in the DFT code, with no zero-point terms. A learned potential proposed the structures, r²SCAN+rVV10 converged them, and any other method is a single point on those. This sort of step missed our check against measurements. Against 4 measured apparent activation energies, of silanes with silica's OH and of water with Al–CH₃, with zero-point terms added, r²SCAN+rVV10 was off by 0.27 eV on average (31% of their mean size), and too low in 2. On the same structures the error was 0.26 eV (30%) in HSE06-D3(BJ), 0.28 eV (33%) in rev-vdW-DF2, 0.48 eV (56%) in RPBE. Of 5 differences over 0.3 eV between those cases, r²SCAN+rVV10 had the right sign in 3, and was off by 0.45 eV (55%) on average. One reference was measured in supercritical CO₂, and one is our slope through two measured rates. No barrier of a metal precursor, or on a nitride, was checked. As a rough test of energies, one molecule's ligand exchanges in r²SCAN+rVV10 released this share of a whole cycle's measured heat, which includes the film's condensation: 72% for Al₂O₃. RPBE has no dispersion term, so can put a state that dispersion binds, as it does a large adsorbed molecule, far too high. The methods' agreement is therefore also counted without it."], "members": [{"member": "H₂", "r²SCAN+rVV10": 1.69, "HSE06-D3(BJ)": 1.72, "rev-vdW-DF2": 1.71, "RPBE": 1.9, "ωB97M-V": 1.8}, {"member": "H₂O", "r²SCAN+rVV10": 0.85, "HSE06-D3(BJ)": 0.93, "rev-vdW-DF2": 0.87, "RPBE": 1.3, "ωB97M-V": 0.86}, {"member": "H₂O₂", "note": "Its own record lists a doubt.", "r²SCAN+rVV10": 1.06, "HSE06-D3(BJ)": 1.05, "rev-vdW-DF2": 0.99, "RPBE": 1.33, "ωB97M-V": 1.09}, {"member": "NH₃", "note": "Its own record lists a doubt.", "r²SCAN+rVV10": 1.36, "HSE06-D3(BJ)": 1.12, "rev-vdW-DF2": 1.12, "RPBE": 0.89, "ωB97M-V": 1.26}, {"member": "N₂H₄", "note": "Its own record lists a doubt. Its largest rise ends at a product far above its lowest.", "r²SCAN+rVV10": 1.45, "HSE06-D3(BJ)": 1.4, "rev-vdW-DF2": 1.39, "RPBE": 2.09, "ωB97M-V": 1.38}], "agreement": {"margin": 0.03, "all methods but RPBE": {"on_each_member's_sign": {"agree": 5, "disagree": 0}, "on_each_pair's_order": {"agree": 10, "disagree": 0}}, "all methods": {"on_each_member's_sign": {"agree": 5, "disagree": 0}, "on_each_pair's_order": {"agree": 6, "disagree": 3, "too_close_to_tell": 1}}, "HSE06-D3(BJ) against r²SCAN+rVV10": {"on_each_member's_sign": {"agree": 5, "disagree": 0}, "on_each_pair's_order": {"agree": 10, "disagree": 0}, "mean_difference": -0.038, "mean_absolute_difference_as_percent_of_the_mean_size": 6.4, "mean_absolute_difference_in_changes_between_members_as_percent_of_their_mean_size": 34.8}, "rev-vdW-DF2 against r²SCAN+rVV10": {"on_each_member's_sign": {"agree": 5, "disagree": 0}, "on_each_pair's_order": {"agree": 10, "disagree": 0}, "mean_difference": -0.066, "mean_absolute_difference_as_percent_of_the_mean_size": 6.4, "mean_absolute_difference_in_changes_between_members_as_percent_of_their_mean_size": 29.5}, "ωB97M-V against r²SCAN+rVV10": {"on_each_member's_sign": {"agree": 5, "disagree": 0}, "on_each_pair's_order": {"agree": 10, "disagree": 0}, "mean_difference": -0.004, "mean_absolute_difference_as_percent_of_the_mean_size": 5.0, "mean_absolute_difference_in_changes_between_members_as_percent_of_their_mean_size": 25.1}, "RPBE against r²SCAN+rVV10": {"on_each_member's_sign": {"agree": 5, "disagree": 0}, "on_each_pair's_order": {"agree": 6, "disagree": 3, "too_close_to_tell": 1}, "mean_difference": 0.22, "mean_absolute_difference_as_percent_of_the_mean_size": 31.8, "mean_absolute_difference_in_changes_between_members_as_percent_of_their_mean_size": 118.8}}}, {"quantity": "the saddle's energy from the gas, in eV", "methods_and_checks": ["Plane-wave PAW DFT on slabs in the DFT code, with no zero-point terms. A learned potential proposed the structures, r²SCAN+rVV10 converged them, and any other method is a single point on those. This sort of step missed our check against measurements. Against 4 measured apparent activation energies, of silanes with silica's OH and of water with Al–CH₃, with zero-point terms added, r²SCAN+rVV10 was off by 0.27 eV on average (31% of their mean size), and too low in 2. On the same structures the error was 0.26 eV (30%) in HSE06-D3(BJ), 0.28 eV (33%) in rev-vdW-DF2, 0.48 eV (56%) in RPBE. Of 5 differences over 0.3 eV between those cases, r²SCAN+rVV10 had the right sign in 3, and was off by 0.45 eV (55%) on average. One reference was measured in supercritical CO₂, and one is our slope through two measured rates. No barrier of a metal precursor, or on a nitride, was checked. As a rough test of energies, one molecule's ligand exchanges in r²SCAN+rVV10 released this share of a whole cycle's measured heat, which includes the film's condensation: 72% for Al₂O₃. RPBE has no dispersion term, so can put a state that dispersion binds, as it does a large adsorbed molecule, far too high. The methods' agreement is therefore also counted without it."], "members": [{"member": "H₂", "r²SCAN+rVV10": 1.61, "HSE06-D3(BJ)": 1.63, "rev-vdW-DF2": 1.64, "RPBE": 1.85, "ωB97M-V": 1.71}, {"member": "H₂O", "r²SCAN+rVV10": 0.01, "HSE06-D3(BJ)": 0.2, "rev-vdW-DF2": 0.18, "RPBE": 0.91, "ωB97M-V": 0.19}, {"member": "H₂O₂", "note": "Its own record lists a doubt.", "r²SCAN+rVV10": 0.05, "HSE06-D3(BJ)": 0.32, "rev-vdW-DF2": 0.19, "RPBE": 1.0, "ωB97M-V": 0.33}, {"member": "NH₃", "note": "Its own record lists a doubt.", "r²SCAN+rVV10": 0.3, "HSE06-D3(BJ)": 0.33, "rev-vdW-DF2": 0.29, "RPBE": 0.85, "ωB97M-V": 0.42}, {"member": "N₂H₄", "note": "Its own record lists a doubt. Its largest rise ends at a product far above its lowest.", "r²SCAN+rVV10": 0.12, "HSE06-D3(BJ)": 0.46, "rev-vdW-DF2": 0.42, "RPBE": 1.92, "ωB97M-V": 0.4}], "agreement": {"margin": 0.03, "all methods but RPBE": {"on_each_member's_sign": {"agree": 4, "disagree": 0, "too_close_to_tell": 1}, "on_each_pair's_order": {"agree": 7, "disagree": 1, "too_close_to_tell": 2}}, "all methods": {"on_each_member's_sign": {"agree": 4, "disagree": 0, "too_close_to_tell": 1}, "on_each_pair's_order": {"agree": 5, "disagree": 4, "too_close_to_tell": 1}}, "HSE06-D3(BJ) against r²SCAN+rVV10": {"on_each_member's_sign": {"agree": 4, "disagree": 0, "too_close_to_tell": 1}, "on_each_pair's_order": {"agree": 8, "disagree": 1, "too_close_to_tell": 1}, "mean_difference": 0.17, "mean_absolute_difference_as_percent_of_the_mean_size": 40.7, "mean_absolute_difference_in_changes_between_members_as_percent_of_their_mean_size": 25.5}, "rev-vdW-DF2 against r²SCAN+rVV10": {"on_each_member's_sign": {"agree": 4, "disagree": 0, "too_close_to_tell": 1}, "on_each_pair's_order": {"agree": 8, "disagree": 1, "too_close_to_tell": 1}, "mean_difference": 0.126, "mean_absolute_difference_as_percent_of_the_mean_size": 31.1, "mean_absolute_difference_in_changes_between_members_as_percent_of_their_mean_size": 22.0}, "ωB97M-V against r²SCAN+rVV10": {"on_each_member's_sign": {"agree": 4, "disagree": 0, "too_close_to_tell": 1}, "on_each_pair's_order": {"agree": 9, "disagree": 0, "too_close_to_tell": 1}, "mean_difference": 0.192, "mean_absolute_difference_as_percent_of_the_mean_size": 45.9, "mean_absolute_difference_in_changes_between_members_as_percent_of_their_mean_size": 15.1}, "RPBE against r²SCAN+rVV10": {"on_each_member's_sign": {"agree": 4, "disagree": 0, "too_close_to_tell": 1}, "on_each_pair's_order": {"agree": 6, "disagree": 4}, "mean_difference": 0.888, "mean_absolute_difference_as_percent_of_the_mean_size": 212.4, "mean_absolute_difference_in_changes_between_members_as_percent_of_their_mean_size": 102.0}}}, {"quantity": "the adsorption energy, in eV", "methods_and_checks": ["Plane-wave PAW DFT on slabs in the DFT code, with no zero-point terms. A learned potential proposed the structures, r²SCAN+rVV10 converged them, and any other method is a single point on those. This sort of step missed our check against measurements. Against 4 measured apparent activation energies, of silanes with silica's OH and of water with Al–CH₃, with zero-point terms added, r²SCAN+rVV10 was off by 0.27 eV on average (31% of their mean size), and too low in 2. On the same structures the error was 0.26 eV (30%) in HSE06-D3(BJ), 0.28 eV (33%) in rev-vdW-DF2, 0.48 eV (56%) in RPBE. Of 5 differences over 0.3 eV between those cases, r²SCAN+rVV10 had the right sign in 3, and was off by 0.45 eV (55%) on average. One reference was measured in supercritical CO₂, and one is our slope through two measured rates. No barrier of a metal precursor, or on a nitride, was checked. As a rough test of energies, one molecule's ligand exchanges in r²SCAN+rVV10 released this share of a whole cycle's measured heat, which includes the film's condensation: 72% for Al₂O₃. RPBE has no dispersion term, so can put a state that dispersion binds, as it does a large adsorbed molecule, far too high. The methods' agreement is therefore also counted without it."], "members": [{"member": "H₂", "r²SCAN+rVV10": -0.08, "HSE06-D3(BJ)": -0.09, "rev-vdW-DF2": -0.07, "RPBE": 0.07, "ωB97M-V": -0.09}, {"member": "H₂O", "r²SCAN+rVV10": -0.74, "HSE06-D3(BJ)": -0.73, "rev-vdW-DF2": -0.69, "RPBE": -0.4, "ωB97M-V": -0.68}, {"member": "H₂O₂", "note": "Its own record lists a doubt.", "r²SCAN+rVV10": -0.76, "HSE06-D3(BJ)": -0.73, "rev-vdW-DF2": -0.71, "RPBE": -0.33, "ωB97M-V": -0.68}, {"member": "NH₃", "note": "Its own record lists a doubt.", "r²SCAN+rVV10": -0.84, "HSE06-D3(BJ)": -0.73, "rev-vdW-DF2": -0.66, "RPBE": -0.04, "ωB97M-V": -0.81}, {"member": "N₂H₄", "note": "Its own record lists a doubt. Its largest rise ends at a product far above its lowest.", "r²SCAN+rVV10": -1.12, "HSE06-D3(BJ)": -0.94, "rev-vdW-DF2": -0.93, "RPBE": -0.17, "ωB97M-V": -0.99}], "agreement": {"margin": 0.03, "all methods but RPBE": {"on_each_member's_sign": {"agree": 5, "disagree": 0}, "on_each_pair's_order": {"agree": 7, "disagree": 1, "too_close_to_tell": 2}}, "all methods": {"on_each_member's_sign": {"agree": 4, "disagree": 1}, "on_each_pair's_order": {"agree": 5, "disagree": 4, "too_close_to_tell": 1}}, "HSE06-D3(BJ) against r²SCAN+rVV10": {"on_each_member's_sign": {"agree": 5, "disagree": 0}, "on_each_pair's_order": {"agree": 7, "disagree": 0, "too_close_to_tell": 3}, "mean_difference": 0.064, "mean_absolute_difference_as_percent_of_the_mean_size": 9.6, "mean_absolute_difference_in_changes_between_members_as_percent_of_their_mean_size": 22.0}, "rev-vdW-DF2 against r²SCAN+rVV10": {"on_each_member's_sign": {"agree": 5, "disagree": 0}, "on_each_pair's_order": {"agree": 7, "disagree": 1, "too_close_to_tell": 2}, "mean_difference": 0.096, "mean_absolute_difference_as_percent_of_the_mean_size": 13.6, "mean_absolute_difference_in_changes_between_members_as_percent_of_their_mean_size": 22.5}, "ωB97M-V against r²SCAN+rVV10": {"on_each_member's_sign": {"agree": 5, "disagree": 0}, "on_each_pair's_order": {"agree": 9, "disagree": 0, "too_close_to_tell": 1}, "mean_difference": 0.058, "mean_absolute_difference_as_percent_of_the_mean_size": 8.8, "mean_absolute_difference_in_changes_between_members_as_percent_of_their_mean_size": 15.1}, "RPBE against r²SCAN+rVV10": {"on_each_member's_sign": {"agree": 4, "disagree": 1}, "on_each_pair's_order": {"agree": 5, "disagree": 4, "too_close_to_tell": 1}, "mean_difference": 0.534, "mean_absolute_difference_as_percent_of_the_mean_size": 75.4, "mean_absolute_difference_in_changes_between_members_as_percent_of_their_mean_size": 94.5}}}, {"quantity": "the reaction energy, in eV", "methods_and_checks": ["Plane-wave PAW DFT on slabs in the DFT code, with no zero-point terms. A learned potential proposed the structures, r²SCAN+rVV10 converged them, and any other method is a single point on those. This sort of step missed our check against measurements. Against 4 measured apparent activation energies, of silanes with silica's OH and of water with Al–CH₃, with zero-point terms added, r²SCAN+rVV10 was off by 0.27 eV on average (31% of their mean size), and too low in 2. On the same structures the error was 0.26 eV (30%) in HSE06-D3(BJ), 0.28 eV (33%) in rev-vdW-DF2, 0.48 eV (56%) in RPBE. Of 5 differences over 0.3 eV between those cases, r²SCAN+rVV10 had the right sign in 3, and was off by 0.45 eV (55%) on average. One reference was measured in supercritical CO₂, and one is our slope through two measured rates. No barrier of a metal precursor, or on a nitride, was checked. As a rough test of energies, one molecule's ligand exchanges in r²SCAN+rVV10 released this share of a whole cycle's measured heat, which includes the film's condensation: 72% for Al₂O₃. RPBE has no dispersion term, so can put a state that dispersion binds, as it does a large adsorbed molecule, far too high. The methods' agreement is therefore also counted without it."], "members": [{"member": "H₂", "r²SCAN+rVV10": 1.53, "HSE06-D3(BJ)": 1.41, "rev-vdW-DF2": 1.58, "RPBE": 1.9, "ωB97M-V": 1.29}, {"member": "H₂O", "r²SCAN+rVV10": -0.03, "HSE06-D3(BJ)": -0.1, "rev-vdW-DF2": -0.04, "RPBE": 0.19, "ωB97M-V": -0.05}, {"member": "H₂O₂", "note": "Its own record lists a doubt.", "r²SCAN+rVV10": -0.08, "HSE06-D3(BJ)": -0.05, "rev-vdW-DF2": -0.11, "RPBE": 0.2, "ωB97M-V": 0.08}, {"member": "NH₃", "note": "Its own record lists a doubt.", "r²SCAN+rVV10": 0.34, "HSE06-D3(BJ)": 0.22, "rev-vdW-DF2": 0.31, "RPBE": 0.55, "ωB97M-V": 0.27}, {"member": "N₂H₄", "note": "Its own record lists a doubt. Its largest rise ends at a product far above its lowest.", "r²SCAN+rVV10": -0.28, "HSE06-D3(BJ)": -0.33, "rev-vdW-DF2": -0.25, "RPBE": 0.28, "ωB97M-V": -0.31}], "agreement": {"margin": 0.03, "all methods but RPBE": {"on_each_member's_sign": {"agree": 3, "disagree": 1, "too_close_to_tell": 1}, "on_each_pair's_order": {"agree": 9, "disagree": 1}}, "all methods": {"on_each_member's_sign": {"agree": 2, "disagree": 3}, "on_each_pair's_order": {"agree": 7, "disagree": 3}}, "HSE06-D3(BJ) against r²SCAN+rVV10": {"on_each_member's_sign": {"agree": 4, "disagree": 0, "too_close_to_tell": 1}, "on_each_pair's_order": {"agree": 9, "disagree": 1}, "mean_difference": -0.066, "mean_absolute_difference_as_percent_of_the_mean_size": 17.3, "mean_absolute_difference_in_changes_between_members_as_percent_of_their_mean_size": 9.2}, "rev-vdW-DF2 against r²SCAN+rVV10": {"on_each_member's_sign": {"agree": 4, "disagree": 0, "too_close_to_tell": 1}, "on_each_pair's_order": {"agree": 10, "disagree": 0}, "mean_difference": 0.002, "mean_absolute_difference_as_percent_of_the_mean_size": 6.6, "mean_absolute_difference_in_changes_between_members_as_percent_of_their_mean_size": 5.4}, "ωB97M-V against r²SCAN+rVV10": {"on_each_member's_sign": {"agree": 3, "disagree": 1, "too_close_to_tell": 1}, "on_each_pair's_order": {"agree": 9, "disagree": 1}, "mean_difference": -0.04, "mean_absolute_difference_as_percent_of_the_mean_size": 23.0, "mean_absolute_difference_in_changes_between_members_as_percent_of_their_mean_size": 21.0}, "RPBE against r²SCAN+rVV10": {"on_each_member's_sign": {"agree": 2, "disagree": 2, "too_close_to_tell": 1}, "on_each_pair's_order": {"agree": 7, "disagree": 2, "too_close_to_tell": 1}, "mean_difference": 0.328, "mean_absolute_difference_as_percent_of_the_mean_size": 72.6, "mean_absolute_difference_in_changes_between_members_as_percent_of_their_mean_size": 21.0}}}]}